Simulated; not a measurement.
{"formula": "CeCrB4", "space_group": "Pbam", "property": "magnetocrystalline anisotropy and orbital moments", "method": {"name": "r²SCAN with spin–orbit coupling, in the projected form, by second variation, summed by tetrahedra, without the spins' canting", "program": "dft", "known_error": "On 20 ferromagnetic metals in our tests, given their measured structures and orders, it had the measured easy direction for 16 and the anisotropy constant within a factor of two for 10, but another order can reverse its sign. r²SCAN has no unique form for spins that can tilt. On 60 random magnets with small cells, in the DFT code but with smearing, older PAW data and coarser k-meshes, the spin–orbit part in its multicollinear form, which we trust less, differed from the projected form's by a median of 21%, and had the other sign for 6."}, "notes": ["In the calculated order, spins are opposed in all of the Cr–Cr pairs at 2.47 Å and in none at 3.55 Å. The real crystal's pattern can be another.", "The anisotropy is for 0 K, and includes the dipolar energy. We haven't tested the orbital moments against measurements.", "An element's sites are numbered as they come in the structure.", "The remaining notes are on the crystal's structure and ground state.", "r²SCAN leaves the 4f electron of trivalent Ce at the Fermi level, which can make an insulator a metal. A partly filled 4f shell has several states in r²SCAN, and a calculation can end in one that is up to 0.1 eV per atom above the lowest.", "r²SCAN can give a metal moments that are too large, or that the real one lacks, and can choose the wrong order."], "caution": "Some of these results are doubtful; see the notes after them.", "values": {"anisotropy_constant_MJ_per_m3": 0.1, "anisotropy_energy_meV_per_magnetic_atom": 0.04, "easy_axis": "c", "hard_axis": "a", "direction_is_clear_of_the_k_point_error": true, "orbital_moments_μB": {"spins along c": {"Ce": -0.007, "Cr": -0.031}, "spins along b": {"Ce": 0.028, "Cr": -0.027}}}, "structure": {"cell": {"a": 5.99, "b": 11.583, "c": 3.55}, "sites": [["Ce", "4g", 0.1227, 0.1514, 0], ["Cr", "4g", 0.1265, 0.4157, 0], ["B", "4h", 0.0272, 0.6896, 0.5], ["B", "4h", 0.1124, 0.5457, 0.5], ["B", "4h", 0.1395, 0.9675, 0.5], ["B", "4h", 0.2199, 0.816, 0.5]], "relaxed_in": "r²SCAN", "starting_structure": "a calculated one from the Materials Project"}, "ground_state": {"method": "r²SCAN", "program": "dft", "energy_above_hull_meV_per_atom": 0, "magnetic_order": "antiferromagnetic"}, "notes_on_the_results": {"notes": ["Spin–orbit coupling is added to the collinear state by second variation. In r²SCAN the spin moments within atomic spheres are Cr ±1.61, B3 ±0.03, B4 ±0.03 μB.", "The easiest direction is c. Spins along b cost 0.0396 meV per magnetic atom more, and along a, the hardest, 0.1037. The barrier between the first two is K = 0.103 MJ/m³, to within about 0.030 from the k-points and how they are summed.", "In meV per magnetic atom, the energy along b less that along c is made of +0.0165 from spin–orbit coupling in second variation with smearing, +0.0036 from removing the smearing and +0.0195 from the dipolar fields between the atoms (without a sample's shape). Half the change in each element's spin–orbit energy is Ce +0.1689, Cr −0.1674, B +0.0000. That splits what two elements cause together equally between them, and would add up to the first part if second order were exact.", "Orbital moments are means over a site's atoms, projected on orthogonalised (Löwdin) atomic orbitals, in second variation, and positive where parallel to the atom's spin.", "The elements' parts nearly cancel, so second variation may be far off a self-consistent result.", "The dipolar part is summed over the spin density of the run without spin–orbit coupling. It leaves out each atom's field on itself, taking an atom to be all the points that lie nearest to it. With touching spheres as the atoms, it would be +0.0171 meV per magnetic atom, in place of +0.0195.", "In its projected form, r²SCAN sees the spin density only along the direction that is being tested, so a tilt of the spins away from that direction has no exchange field. Symmetry lets the spins cant when they lie along some of these directions. The projected form leaves out the energy of that canting, which can exceed the whole anisotropy, and reverse its sign.", "The finest k-mesh has 5,832 points. The directions' energies are summed on it by tetrahedra, which have no smearing but converge more slowly with the k-mesh. The density, the spin and orbital moments and the elements' shares have a Gaussian smearing of 0.1 eV. The PAW data and the cutoff, of 528 eV, are the defaults of the DFT code."]}, "run_times": {"this_property": ["r²SCAN single point (24 atoms, 216 k-points, spin-polarised): 52 s on 8 vCPUs (Intel Xeon).", "NumPy and SciPy, dipolar sum over the spin density: 10 s on 8 vCPUs (Intel Xeon).", "r²SCAN single point with force-theorem magnetic anisotropy, continued from the converged state, 2 runs (24 atoms, 216 k-points, spin-polarised): 9.2 min (1,728-point k-mesh for the non-self-consistent bands) and 23 min (5,832-point k-mesh for the non-self-consistent bands) on 8 vCPUs (Intel Xeon).", "Together these used 4.4 vCPU-hours."]}}